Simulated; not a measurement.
{"formula": "HfTiNi2Cu2Al2", "space_group": "P-4m2", "property": "relaxed structure and formation energy", "method": {"name": "r²SCAN", "program": "dft", "known_error": "On alloys and other crystals with few anions or none in our tests, it missed measured formation enthalpies by 0.05 eV per atom and volumes by 1.5% on average. Its competing phases and elements may have used any of our builds. Put on one zero, their energies agreed within 0.13 meV per atom in nine of ten, but about one magnetic run in fifty ended in another state."}, "notes": ["A learned potential took the relaxation's first steps, and DFT finished it. No distortion of lower symmetry was looked for, except any that an order of spins or orbitals brings, so the crystal may be unstable against one.", "The values with spin–orbit coupling rest on a further run, with no atom moved. All the others leave it out.", "The hull is built from a list of measured and predicted phases of these elements, in the same method. Most of those were relaxed by a learned potential and then loosely by DFT, which in a few left the potential's cell as it was.", "In our tests the cohesive energies of 22 transition metals missed by 0.4 eV per atom on average, and a compound carries its elements' errors in proportion.", "The states at the Fermi level are averaged over about 0.1 eV.", "A label such as Al1 counts that element's sites, in the structure's order.", "The formation energy is relative to hcp Hf, ω-Ti (lower in r²SCAN than its usual form), ferromagnetic fcc Ni, fcc Cu and fcc Al.", "Our list of phases has no other structure of this formula, so none was compared."], "values": {"formation_energy_eV_per_atom": -0.504, "energy_above_hull_meV_per_atom": 9, "cohesive_energy_eV_per_atom": 4.92, "band_gap_eV": 0.0, "states_at_fermi_level_per_eV_per_atom": 0.44, "unenhanced_sommerfeld_coefficient_mJ_per_K2_per_mol_of_atoms": 1.04, "density_g_per_cm3": 8.05, "volume_Å3_per_atom": 13.54, "magnetic_order": "none", "formation_energy_with_spin_orbit_eV_per_atom": -0.505, "band_gap_with_spin_orbit_eV": 0.0, "states_at_fermi_level_with_spin_orbit_per_eV_per_atom": 0.45, "dimensions_of_bonding": 3, "is_polar": false, "nearest_neighbours_Å": {"Cu–Al": 2.55, "Ti–Cu": 2.55, "Ni–Al": 2.56, "Ti–Ni": 2.56, "Hf–Ni": 2.65}, "neighbours": {"Hf": "4 Ni at 2.65 Å, 4 Cu at 2.65 Å and 6 Al (4 at 3.00 and 2 at 3.01 Å)", "Ti": "4 Cu at 2.55 Å, 4 Ni at 2.56 Å and 6 Al (4 at 3.00 and 2 at 3.01 Å)", "Ni": "2 Ti at 2.56 Å, 4 Al (2 at 2.56 and 2 at 2.65 Å), 2 Hf at 2.65 Å and 5 Cu (1 at 2.85 and 4 at 3.00 Å)", "Cu": "2 Ti at 2.55 Å, 4 Al (2 at 2.55 and 2 at 2.65 Å), 2 Hf at 2.65 Å and 5 Ni (1 at 2.85 and 4 at 3.00 Å)", "Al1": "4 Ni at 2.65 Å, 4 Cu at 2.65 Å, 4 Hf at 3.00 Å and 2 Ti at 3.01 Å", "Al2": "4 Cu at 2.55 Å, 4 Ni at 2.56 Å, 4 Ti at 3.00 Å and 2 Hf at 3.01 Å"}, "lowest_mixture_of_other_formulas": [{"formula": "TiNiCuAl", "space_group": "F-43m", "share_of_atoms": 0.5, "formation_energy_eV_per_atom": -0.502, "structure_is_from": "Alexandria"}, {"formula": "Hf2Ni3CuAl2", "space_group": "P3m1", "share_of_atoms": 0.264, "formation_energy_eV_per_atom": -0.591, "structure_is_from": "OQMD"}, {"formula": "Hf6Cu16Al7", "space_group": "Fm-3m", "share_of_atoms": 0.137, "formation_energy_eV_per_atom": -0.364, "structure_is_by_analogy": true}, {"formula": "HfNiAl", "space_group": "P-62m", "share_of_atoms": 0.078, "formation_energy_eV_per_atom": -0.674, "structure_is_from": "the Materials Project"}, {"formula": "Hf2Cu7", "space_group": "C2/m", "share_of_atoms": 0.021, "formation_energy_eV_per_atom": -0.168, "structure_is_by_analogy": true}], "energy_above_that_mixture_meV_per_atom": 9}, "structure": {"cell": {"a": 4.239, "c": 6.028}, "sites": [["Hf", "1a", 0, 0, 0], ["Ti", "1c", 0.5, 0.5, 0.5], ["Ni", "2g", 0, 0.5, 0.2627], ["Cu", "2g", 0, 0.5, 0.7347], ["Al", "1b", 0.5, 0.5, 0], ["Al", "1d", 0, 0, 0.5]], "relaxed_in": "r²SCAN", "before_relaxation": {"source": "a calculated one from the Open Quantum Materials Database", "space_group": "P-4m2", "cell": {"a": 4.276, "c": 6.053}, "sites": [["Hf", "1a", 0, 0, 0], ["Ti", "1c", 0.5, 0.5, 0.5], ["Ni", "2g", 0, 0.5, 0.2624], ["Cu", "2g", 0, 0.5, 0.7366], ["Al", "1b", 0.5, 0.5, 0], ["Al", "1d", 0, 0, 0.5]]}}, "notes_on_the_results": {"notes": ["No lower state came from starting with parallel or opposed spins."]}, "run_times": {"relaxation_and_ground_state": ["The learned potential PET-OMat, first guess at the structure, which DFT may not use (8 atoms): 7 s on 4 vCPUs (Intel Xeon).", "r²SCAN single point, 10 runs: from 10 s (8 atoms, 294 k-points, light settings) to 45 s (16 atoms, 144 k-points, spin-polarised, light settings) on 4 vCPUs (AMD EPYC), summing to 3.7 min.", "r²SCAN single point, 2 runs (16 atoms, spin-polarised, light settings): 15 s (147 k-points) and 22 s (144 k-points) on 16 vCPUs (AMD EPYC).", "r²SCAN relaxation (8 atoms, 360 k-points, 5 steps): 23 s on 4 vCPUs (AMD EPYC).", "r²SCAN relaxation (8 atoms, 768 k-points, 4 steps): 13 s on 16 vCPUs (AMD EPYC).", "r²SCAN single point with band energies (8 atoms, 392 k-points, bands at 207 k-points): 33 s on 4 vCPUs (AMD EPYC).", "r²SCAN single point with density of states (8 atoms, 245 k-points, 1,960-point k-mesh for the density of states): 27 s on 4 vCPUs (AMD EPYC).", "r²SCAN+SOC single point with density of states (8 atoms, 245 k-points, 1,960-point k-mesh for the density of states): 23 s on 16 vCPUs (AMD EPYC).", "Together these used 40 vCPU-minutes."]}}